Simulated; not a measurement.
{"formula": "Ca2SiO4", "space_group": "P2_1/c", "property": "lattice thermal conductivity", "of": {"temperature_K": 600}, "method": {"name": "the phonons' Boltzmann equation with three-phonon, four-phonon and isotope scattering, and wave-like tunnelling between branches, on forces from r²SCAN", "program": "The DFT code, phono3py 4.13 and FourPhonon 1.3, with our own scripts for the force constants", "known_error": "In our tests near 300 K, some in PBEsol, crystals that were too anharmonic for this method or had imaginary modes came out at 0.3 to 4 times the measured value."}, "notes": ["An element's sites are numbered in the order in which the structure lists them.", "Wavevectors q are in the reciprocal axes of the conventional cell.", "The remaining notes are on the crystal's structure and ground state.", "A real form can lie above another if it is made at high pressure or temperature. DFT can also misrank two forms, as r²SCAN puts rutile above anatase, and hcp Co above bcc.", "The gap in r²SCAN is typically 20 to 30% too narrow, by our tests."], "caution": "Some of these results are doubtful; see the notes after them.", "structure": {"cell": {"a": 8.336, "b": 9.636, "c": 9.965, "beta": 97.06}, "sites": [["Ca", "4e", 0.1234, 0.0491, 0.2904], ["Ca", "4e", 0.1716, 0.0788, 0.9284], ["Ca", "4e", 0.3206, 0.0745, 0.5965], ["Ca", "4e", 0.3996, 0.7171, 0.5624], ["Si", "4e", 0.0199, 0.7042, 0.9299], ["Si", "4e", 0.4519, 0.0691, 0.1934], ["O", "4e", 0.0659, 0.1217, 0.7042], ["O", "4e", 0.0393, 0.6304, 0.4019], ["O", "4e", 0.1136, 0.1926, 0.4627], ["O", "4e", 0.1912, 0.6275, -0.0174], ["O", "4e", 0.2868, -0.0139, 0.1337], ["O", "4e", 0.4006, 0.0355, 0.8308], ["O", "4e", 0.4508, 0.0905, 0.3572], ["O", "4e", 0.4611, 0.217, 0.1172]], "relaxed_in": "r²SCAN", "starting_structure": "a measured one from the Crystallography Open Database"}, "values": {"conductivity_W_per_m_K": null}, "ground_state": {"method": "r²SCAN", "program": "dft", "energy_above_hull_meV_per_atom": 16, "magnetic_order": "none"}, "notes_on_the_results": {"notes": ["The conductivity isn't settled, since at 600 K the calculated widths of its phonons are on average 8.4% of their frequencies, and we trust this perturbation theory only up to 8%. The fitted force constants give no imaginary phonon.", "The solution itself came to 1.16 W/(m K), as a mean over directions. That and the figures below may be far off, and count as no values. In our tests, crystals that were too anharmonic mostly came out at 0.4 to 0.9 times their measured conductivities, but CuI at 4 times. The force constants were fitted to the forces in 70 randomly displaced supercells, with Born charges found by perturbation theory with r²SCAN.", "By direction, the solution came to 1.17 W/(m K) along a, 1.17 along b and 1.10 along c, and its principal values are 1.05, 1.17 and 1.24. The lowest lies 30° from c.", "The heat capacity is 2.63 MJ/(m³ K). In displacements as large as classical thermal motion's, the cubic forces are 21% of the harmonic ones. The strongest bonds set that figure, which says little of a loosely held atom. Over all the modes, most of which carry little heat, the phonons' widths are on average 8.4% of their frequencies. Four-phonon collisions make 30% of the scattering of those that carry the heat.", "Half of the heat is carried by phonons below 60 cm⁻¹, and nine tenths below 337, in a spectrum that reaches 1016 and whose widest gap runs from 581 to 827. Half is carried by free paths of over 1.6 nm, in modes that hold 0.88% of the heat capacity. Half is carried by phonons that are faster than 2.4 km/s, and half by those that live longer than 0.68 ps. These medians follow whichever modes still carry the heat, so more scattering can raise them.", "By frequency, in steps of 50 cm⁻¹ from zero, the shares of the heat are 42, 22, 10, 6, 4, 3, 3, 2, 1 and 1%, with 5% above 500. By branch, counted from the lowest at each wavevector, the first 6 carry 15, 20, 15, 4, 3 and 1%, and the other 162 together 42%.", "These are the 8 modes with the largest shares of the heat on this mesh of 45 wavevectors, each with its number of equivalent wavevectors, its frequency, speed and lifetime, and their joint share: branch 3 at q = (1/5, 0, 0), ×2, 49 cm⁻¹, 6.0 km/s, 2.4 ps, 8.8%; branch 1 at q = (1/5, 0, 0), ×2, 27 cm⁻¹, 3.5 km/s, 3.7 ps, 4.6%; branch 2 at q = (1/5, 0, 0), ×2, 27 cm⁻¹, 3.3 km/s, 4.0 ps, 4.4%; branch 2 at q = (0, 1/3, 0), ×2, 44 cm⁻¹, 3.7 km/s, 1.7 ps, 4.0%; branch 2 at q = (0, 0, 1/3), ×2, 41 cm⁻¹, 3.2 km/s, 2.2 ps, 3.9%; branch 1 at q = (1/5, 1/3, 0), ×4, 42 cm⁻¹, 3.0 km/s, 1.4 ps, 3.5%; branch 3 at q = (1/5, 0, −1/3), ×2, 46 cm⁻¹, 3.4 km/s, 1.8 ps, 2.9%; branch 2 at q = (1/5, 0, −1/3), ×2, 43 cm⁻¹, 3.3 km/s, 1.6 ps, 2.6%. The modes nearest Γ also stand for the longer waves that the mesh misses, so their shares, and those of the lowest frequencies, depend on the mesh. The four-phonon rates are sampled at random, so the lifetime and share of a mode that is scattered mostly that way can be far off.", "It would be 14% higher without four-phonon scattering, the same with one isotope of each element, and the same by relaxation times, which treat every collision as resisting the flow. Tunnelling between modes gives 75% of it, or 0.86 W/(m K), which is left out of the shares of the heat above. Our own correction for the longest sound waves, which phono3py's mesh samples poorly, gives 4% of the conductivity. In grains of 100 nm, whose walls scatter every phonon, it is 1.14 W/(m K), or 98% as much. That includes 0.86 W/(m K) of tunnelling, which was calculated again with the walls' scattering added to the modes' widths. Of the heat in those grains, tunnelling aside, half is carried below 61 cm⁻¹ and nine tenths below 342, and the lowest three branches carry 48%. With tunnelling, the conductivity within such a grain is 1.15 W/(m K) along a, 1.17 along b and 1.09 along c. Tunnelling isn't calculated again for the mean values without four-phonon scattering and with one isotope of each element, but is held at 0.86 W/(m K).", "By the fitted force constants, the lowest optical mode at Γ is 50 cm⁻¹, with 50% of its kinetic energy on O (31% on O8) and 45% on Ca (25% on Ca4 and 11% on Ca2); and the lowest mode of the waves that double the cell, at q = (0, 1/2, 1/2), is 27 cm⁻¹, with 49% of its kinetic energy on Ca (18% on Ca4 and 14% on Ca3) and 41% on O (19% on O8). Under 40 cm⁻¹ the fit can be off by tens of cm⁻¹, and can hide a weak instability. A mode can be low because its atoms are heavy, so these shares needn't show which atom is held most loosely.", "At 600 K its phonons are strongly damped. Heat then also shifts their frequencies, which is left out, and can change the value by a third or more.", "A separate calculation of its harmonic spectrum, by frozen waves, found no imaginary mode at its own wavevectors.", "The remaining notes are on the crystal's structure and ground state.", "The crystal lies 16 meV per atom above another structure of this formula, a measured one (COD 9014595) in space group Pnma."]}, "run_times": {"this_property": ["Drawing of randomly displaced supercells: 9 s on 4 vCPUs (AMD EPYC).", "r²SCAN single point, 74 runs: from 10 s (168 atoms, 1 k-point) to 94 s (280 atoms, 4 k-points) on 16 vCPUs (AMD EPYC), summing to 40 min.", "r²SCAN DFPT permittivity and Born charges with their ground state (56 atoms, 12 k-points, further k-points of its own for the field's response): 52 s on 16 vCPUs (AMD EPYC).", "phono3py and FourPhonon, phonon Boltzmann transport with three-phonon scattering and randomly sampled four-phonon processes, after a fit of force constants to given forces (56 atoms, 45 three-phonon q-points): 18 min on 32 vCPUs (AMD EPYC).", "Together these used 20 vCPU-hours."]}}